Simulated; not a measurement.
{"formula": "Ti2PdAl", "space_group": "P4/mmm", "property": "altermagnetism and spin splitting", "method": {"name": "r²SCAN", "program": "dft", "known_error": "Its classing of a given order agreed with a second analysis for all 137 antiferromagnets in our tests, so it is as sure as the calculated order and structure."}, "notes": ["The remaining notes are on the crystal's structure and ground state.", "r²SCAN can give a metal moments that are too large, or that the real one lacks, and can choose the wrong order."], "structure": {"cell": {"a": 3.888, "c": 4.165}, "sites": [["Ti", "2e", 0, 0.5, 0.5], ["Pd", "1a", 0, 0, 0], ["Al", "1c", 0.5, 0.5, 0]], "relaxed_in": "r²SCAN", "starting_structure": "a calculated one from the Alexandria database"}, "values": {"is_altermagnet": false, "largest_spin_moment_within_a_sphere_μB": 0.7}, "ground_state": {"method": "r²SCAN", "program": "dft", "energy_above_hull_meV_per_atom": 6, "magnetic_order": "antiferromagnetic"}, "notes_on_the_results": {"notes": ["In the calculated order, spins are parallel out to 3.89 Å, and opposed in all of the Ti–Ti pairs at 4.16 Å and in all at 4.99 Å. The real crystal's pattern can be another.", "It isn't an altermagnet, since a translation takes one spin's atoms to the other's, which makes the two spins' bands the same at every k-point. None of the orders that were searched is one."]}}